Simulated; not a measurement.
{"formula": "CaPbO3", "space_group": "Pnma", "property": "infrared spectrum", "method": {"name": "r²SCAN, from the harmonic vibrations at Γ and the Born charges", "program": "dft", "known_error": "In our tests of r²SCAN on 200 measured infrared and Raman lines of 41 crystals, half of the frequencies were within 1.6% and nine in ten within 7%, soft ones worst, but no intensity was compared with a measurement."}, "notes": ["By symmetry, the optical modes are 7Ag + 5B1g + 7B2g + 5B3g, seen in Raman spectra alone; 9B1u + 7B2u + 9B3u, seen in infrared spectra alone; and 8Au, seen in neither.", "Only a few kinds of bond are examined in naming a mode's motion, so it may also stretch others.", "The lines are at their harmonic, transverse frequencies, and a negative one is imaginary. Stability away from Γ wasn't calculated. Intensities are areas, averaged over directions and for a mole of the formula as it's written. A relative one has the largest as 100, and is null where symmetry forbids the line. Brackets give the direction of the field that is absorbed. Only the main shares of the kinetic energy are given.", "The values leave out spin–orbit coupling.", "The remaining notes are on the crystal's structure and ground state.", "A real form can lie above another if it is made at high pressure or temperature. DFT can also misrank two forms, as r²SCAN puts rutile above anatase, and hcp Co above bcc.", "The gap in r²SCAN is typically 20 to 30% too narrow, by our tests."], "caution": "Some of these results are doubtful; see the notes after them.", "values": {"infrared_active_lines": 25, "strongest_line_cm-1": 371, "its_intensity_km_per_mol": 543, "total_intensity_km_per_mol": 3921, "highest_polar_longitudinal_frequency_cm-1": 623, "lines": [{"frequency_cm-1": -15, "symmetry": "B2u (∥ b)", "relative_intensity": 46, "raman_active": false, "kinetic_energy": "O 68%, Pb 16%, Ca 16%"}, {"frequency_cm-1": 41, "symmetry": "Au", "relative_intensity": null, "raman_active": false, "kinetic_energy": "O 53%, Pb 36%"}, {"frequency_cm-1": 91, "symmetry": "Au", "relative_intensity": null, "raman_active": false, "kinetic_energy": "Pb 94%"}, {"frequency_cm-1": 95, "symmetry": "B2u (∥ b)", "relative_intensity": 11, "raman_active": false, "kinetic_energy": "Pb 78%"}, {"frequency_cm-1": 98, "symmetry": "B3u (∥ a)", "relative_intensity": 6, "raman_active": false, "kinetic_energy": "Pb 66%, Ca 22%"}, {"frequency_cm-1": 110, "symmetry": "Au", "relative_intensity": null, "raman_active": false, "kinetic_energy": "Pb 62%, O 33%"}, {"frequency_cm-1": 110, "symmetry": "B1g", "relative_intensity": null, "raman_active": true, "kinetic_energy": "O 84%, Ca 16%"}, {"frequency_cm-1": 114, "symmetry": "B1u (∥ c)", "relative_intensity": 0, "raman_active": false, "kinetic_energy": "Pb 68%, Ca 24%"}, {"frequency_cm-1": 117, "symmetry": "B3g", "relative_intensity": null, "raman_active": true, "kinetic_energy": "Ca 54%, O 46%"}, {"frequency_cm-1": 137, "symmetry": "Ag", "relative_intensity": null, "raman_active": true, "kinetic_energy": "O 71%, Ca 29%"}, {"frequency_cm-1": 145, "symmetry": "B3u (∥ a)", "relative_intensity": 4, "raman_active": false, "kinetic_energy": "Pb 80%, O 16%"}, {"frequency_cm-1": 150, "symmetry": "B2u (∥ b)", "relative_intensity": 14, "raman_active": false, "kinetic_energy": "Pb 81%"}, {"frequency_cm-1": 152, "symmetry": "B1u (∥ c)", "relative_intensity": 0, "raman_active": false, "kinetic_energy": "Pb 75%, Ca 15%"}, {"frequency_cm-1": 159, "symmetry": "B1u (∥ c)", "relative_intensity": 53, "raman_active": false, "kinetic_energy": "O 62%, Pb 20%, Ca 18%"}, {"frequency_cm-1": 161, "symmetry": "Au", "relative_intensity": null, "raman_active": false, "kinetic_energy": "Pb 48%, Ca 41%"}, {"frequency_cm-1": 170, "symmetry": "Ag", "relative_intensity": null, "raman_active": true, "kinetic_energy": "Ca 80%, O 20%"}, {"frequency_cm-1": 172, "symmetry": "B2g", "relative_intensity": null, "raman_active": true, "kinetic_energy": "Ca 85%"}, {"frequency_cm-1": 182, "symmetry": "B3u (∥ a)", "relative_intensity": 1, "raman_active": false, "kinetic_energy": "Ca 61%, O 22%, Pb 17%"}, {"frequency_cm-1": 186, "symmetry": "Au", "relative_intensity": null, "raman_active": false, "kinetic_energy": "Pb 48%, Ca 37%"}, {"frequency_cm-1": 203, "symmetry": "B1u (∥ c)", "relative_intensity": 5, "raman_active": false, "kinetic_energy": "Ca 45%, Pb 28%, O 26%"}, {"frequency_cm-1": 204, "symmetry": "B1g", "relative_intensity": null, "raman_active": true, "kinetic_energy": "Ca 68%, O 32%"}, {"frequency_cm-1": 209, "symmetry": "B3u (∥ a)", "relative_intensity": 29, "raman_active": false, "kinetic_energy": "O 72%, Pb 22%"}, {"frequency_cm-1": 214, "symmetry": "B2u (∥ b)", "relative_intensity": 1, "raman_active": false, "kinetic_energy": "Ca 44%, Pb 42%"}, {"frequency_cm-1": 214, "symmetry": "B2g", "relative_intensity": null, "raman_active": true, "kinetic_energy": "Ca 56%, O 44%"}, {"frequency_cm-1": 253, "symmetry": "Ag", "relative_intensity": null, "raman_active": true, "kinetic_energy": "Ca 74%, O 26%"}, {"frequency_cm-1": 259, "symmetry": "B3g", "relative_intensity": null, "raman_active": true, "kinetic_energy": "O 55%, Ca 45%"}, {"frequency_cm-1": 264, "symmetry": "B2g", "relative_intensity": null, "raman_active": true, "kinetic_energy": "O 52%, Ca 48%"}, {"frequency_cm-1": 273, "symmetry": "B3u (∥ a)", "relative_intensity": 21, "raman_active": false, "kinetic_energy": "Ca 71%, Pb 19%"}, {"frequency_cm-1": 275, "symmetry": "Ag", "relative_intensity": null, "raman_active": true, "kinetic_energy": "O 93%"}, {"frequency_cm-1": 281, "symmetry": "B1u (∥ c)", "relative_intensity": 0, "raman_active": false, "kinetic_energy": "Ca 68%, Pb 21%"}, {"frequency_cm-1": 283, "symmetry": "B3u (∥ a)", "relative_intensity": 65, "raman_active": false, "kinetic_energy": "O 74%"}, {"frequency_cm-1": 316, "symmetry": "B1g", "relative_intensity": null, "raman_active": true, "kinetic_energy": "O 90%"}, {"frequency_cm-1": 319, "symmetry": "B2g", "relative_intensity": null, "raman_active": true, "kinetic_energy": "O 96%"}, {"frequency_cm-1": 321, "symmetry": "B1u (∥ c)", "relative_intensity": 26, "raman_active": false, "kinetic_energy": "O 87%"}, {"frequency_cm-1": 340, "symmetry": "Au", "relative_intensity": null, "raman_active": false, "kinetic_energy": "O 89%"}, {"frequency_cm-1": 342, "symmetry": "B2u (∥ b)", "relative_intensity": 100, "raman_active": false, "kinetic_energy": "O 85%"}, {"frequency_cm-1": 361, "symmetry": "B3g", "relative_intensity": null, "raman_active": true, "kinetic_energy": "O 100%", "motion": "stretches Pb–O"}, {"frequency_cm-1": 367, "symmetry": "Ag", "relative_intensity": null, "raman_active": true, "kinetic_energy": "O 92%", "motion": "stretches Pb–O"}, {"frequency_cm-1": 370, "symmetry": "Ag", "relative_intensity": null, "raman_active": true, "kinetic_energy": "O 98%", "motion": "stretches Pb–O"}, {"frequency_cm-1": 370, "symmetry": "B1g", "relative_intensity": null, "raman_active": true, "kinetic_energy": "O 99%", "motion": "stretches Pb–O"}, {"frequency_cm-1": 371, "symmetry": "B1u (∥ c)", "relative_intensity": 100, "raman_active": false, "kinetic_energy": "O 85%"}, {"frequency_cm-1": 382, "symmetry": "B3u (∥ a)", "relative_intensity": 17, "raman_active": false, "kinetic_energy": "O 92%"}, {"frequency_cm-1": 398, "symmetry": "B3g", "relative_intensity": null, "raman_active": true, "kinetic_energy": "O 99%"}, {"frequency_cm-1": 403, "symmetry": "B2g", "relative_intensity": null, "raman_active": true, "kinetic_energy": "O 95%"}, {"frequency_cm-1": 413, "symmetry": "B1u (∥ c)", "relative_intensity": 0, "raman_active": false, "kinetic_energy": "O 97%"}, {"frequency_cm-1": 418, "symmetry": "Ag", "relative_intensity": null, "raman_active": true, "kinetic_energy": "O 100%", "motion": "stretches Pb–O"}, {"frequency_cm-1": 438, "symmetry": "B2g", "relative_intensity": null, "raman_active": true, "kinetic_energy": "O 99%"}, {"frequency_cm-1": 443, "symmetry": "B3u (∥ a)", "relative_intensity": 30, "raman_active": false, "kinetic_energy": "O 89%"}, {"frequency_cm-1": 479, "symmetry": "Au", "relative_intensity": null, "raman_active": false, "kinetic_energy": "O 97%", "motion": "stretches Pb–O"}, {"frequency_cm-1": 498, "symmetry": "B2u (∥ b)", "relative_intensity": 53, "raman_active": false, "kinetic_energy": "O 98%", "motion": "stretches Pb–O"}, {"frequency_cm-1": 511, "symmetry": "B2u (∥ b)", "relative_intensity": 2, "raman_active": false, "kinetic_energy": "O 96%", "motion": "stretches Pb–O"}, {"frequency_cm-1": 522, "symmetry": "B3u (∥ a)", "relative_intensity": 87, "raman_active": false, "kinetic_energy": "O 97%", "motion": "stretches Pb–O"}, {"frequency_cm-1": 534, "symmetry": "Au", "relative_intensity": null, "raman_active": false, "kinetic_energy": "O 97%", "motion": "stretches Pb–O"}, {"frequency_cm-1": 552, "symmetry": "B1u (∥ c)", "relative_intensity": 49, "raman_active": false, "kinetic_energy": "O 97%", "motion": "stretches Pb–O"}, {"frequency_cm-1": 564, "symmetry": "B1g", "relative_intensity": null, "raman_active": true, "kinetic_energy": "O 95%", "motion": "stretches Pb–O"}, {"frequency_cm-1": 597, "symmetry": "B3g", "relative_intensity": null, "raman_active": true, "kinetic_energy": "O 100%", "motion": "stretches Pb–O"}, {"frequency_cm-1": 601, "symmetry": "B2g", "relative_intensity": null, "raman_active": true, "kinetic_energy": "O 100%", "motion": "stretches Pb–O"}]}, "structure": {"cell": {"a": 5.91, "b": 8.172, "c": 5.664}, "sites": [["Ca", "4c", 0.0607, 0.25, 0.4819], ["Pb", "4a", 0, 0, 0], ["O", "4c", 0.4406, 0.25, 0.6267], ["O", "8d", 0.1953, 0.5666, 0.6904]], "relaxed_in": "r²SCAN", "starting_structure": "a calculated one from the Materials Project"}, "ground_state": {"method": "r²SCAN", "program": "dft", "energy_above_hull_meV_per_atom": 17, "magnetic_order": "none"}, "notes_on_the_results": {"notes": ["The second strongest line, at 342 cm⁻¹, is 100% as strong as the strongest, so a small error could make them change places.", "The Born charges, as means over directions and each element's atoms, are 2.43 for Ca, 4.54 for Pb and −2.32 for O. A line's dipole needn't follow from the mean Born charges, since their principal values run from −3.24 to −1.71 for O.", "The lowest vibration at Γ, at 15i cm⁻¹, is too near zero to tell whether the crystal would distort.", "The remaining notes are on the crystal's structure and ground state.", "The crystal lies 17 meV per atom above another structure of this formula, one from OQMD in space group R-3."]}, "run_times": {"this_property": ["r²SCAN DFPT Γ-point phonons, permittivity and Born charges with their ground state (20 atoms, 90 k-points, further k-points of its own for the field's response): 73 s on 16 vCPUs (AMD EPYC).", "r²SCAN DFPT Γ-point phonons with their ground state (20 atoms, 336 k-points): 1.7 min on 16 vCPUs (AMD EPYC).", "Together these used 47 vCPU-minutes."]}}